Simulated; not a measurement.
{"formula": "HfGe2", "space_group": "Cmcm", "property": "dilute substitutional solute", "of": {"solute": "As"}, "method": {"name": "r²SCAN supercell, relaxed in a fixed cell and corrected for its strain", "program": "dft", "known_error": "In pure non-magnetic metals, plain r²SCAN missed 22 measured heats of solution by 0.13 eV on average and up to 0.5, 32 changes of volume by 0.6 Å³ and up to 3.8, with transition metals' the worst, and 18 bindings with a vacancy by 0.07 eV and up to 0.2, and all three heats at saturation were 0.3 to 0.7 eV too high; no compound was checked."}, "notes": ["One atom of As took the place of one of Ge or Hf in a supercell of 54 atoms that repeats every 9.4 Å, and the atoms were relaxed in the fixed cell. Each of three unlike sites was calculated.", "An element's sites are numbered in the order in which the structure lists them.", "The values leave out spin–orbit coupling."], "caution": "Some of these results are doubtful; see the notes after them.", "structure": {"cell": {"a": 3.788, "b": 15.046, "c": 3.747}, "sites": [["Hf", "4c", 0, 0.1065, 0.25], ["Ge", "4c", 0, 0.4409, 0.25], ["Ge", "4c", 0, 0.7499, 0.25]], "relaxed_in": "r²SCAN", "starting_structure": "a measured one from the Crystallography Open Database"}, "values": {"replaces": "Ge", "site": ["Ge", "4c", 0, 0.7499, 0.25], "heat_of_solution_from_its_element_eV": -0.04, "chemical_potential_of_the_replaced_atom_for_that_heat_from_its_element_eV": -0.06, "heat_of_solution_at_saturation_eV": 0.9, "change_of_volume_Å3_per_solute_atom": 2.1}, "ground_state": {"method": "r²SCAN", "program": "dft", "energy_above_hull_meV_per_atom": 0, "magnetic_order": "none"}, "notes_on_the_results": {"notes": ["Its heat of solution on Ge2 is −0.04 eV, counted from black As (space group Cmce, not its usual form), so dissolving it gives off heat. That is for the growth of the host that favours the solute most, with a chemical potential, counted from the element at 0 K, of −0.06 eV for Ge, in equilibrium with solid HfGe (structure by analogy). The heat would be 0.14 eV on Ge1 and 2.33 eV on Hf, in the growth that favours each. So those differences needn't be site preferences. The As prefers the site of Ge2 to that of Hf by 2.49 eV where the host is grown poorest in Ge, and the site of Ge2 to that of Hf by 2.31 eV where it is poorest in Hf. At saturation the heat on Ge2 is 0.90 eV, with chemical potentials, counted from the elements at 0 K, of −0.88 eV for As and 0.00 eV for Ge, in equilibrium with elemental Ge and solid Hf₄GeAs₃ (structure by analogy). That heat depends on how stable solid Hf₄GeAs₃ really is, for which only a predicted structure was used. The higher the heat at saturation, the less dissolves.", "With the As on Ge2, relaxing moves the nearest atoms: 4 Ge by 0.04 Å outwards; 4 Hf by 0.01 Å inwards. The As stays on the site, and as nearest neighbours has 4 Ge at 2.70 Å and 4 Hf at 2.85 Å. By the cell's stress and the host's bulk modulus, each atom of As would swell the crystal by 2.1 Å³, or 12% of a mean atom's volume. This state has no moments, and no run started with one on the solute.", "On Ge1 the As would change the volume by +1.8 Å³, and has 2 Ge at 2.66 Å and 6 Hf at 2.75 to 3.10 Å. On Hf it would change the volume by +8.6 Å³, ends 0.78 Å off the site, and has 5 Ge at 2.40 to 2.63 Å.", "No site between the atoms was calculated. Each cell was relaxed again after the As had been pushed 0.3 Å off its place, so that no symmetry could hold it. That lowered the cell's energy by 0.03 eV for the lone As on Hf, and the results above are for that form. A lower form may still have been missed. Zero-point motion and the entropy of vibrations are left out."]}, "run_times": {"this_property": ["Choice of a supercell: 3 s on 16 vCPUs (AMD EPYC).", "r²SCAN single point (6 atoms, 1,296 k-points): 21 s on 4 vCPUs (AMD EPYC).", "r²SCAN single point, 2 runs (6 atoms, 1,296 k-points): 23 s each on 4 vCPUs (AMD EPYC).", "r²SCAN single point, 4 runs (54 atoms, 144 k-points): 2.1 to 3.8 min each on 16 vCPUs (AMD EPYC), summing to 11 min.", "r²SCAN relaxation in a fixed cell, 10 runs (54 atoms, 16 k-points): from 34 s (4 steps) to 2.1 min (9 steps) on 16 vCPUs (AMD EPYC), summing to 9.8 min.", "Together these used 5.6 vCPU-hours.", "Its runs, timed or not, include those on the perfect crystal, but not any shared ones behind its elements' energies and its competing phases."]}}